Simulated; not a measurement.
{"formula": "SrFePtO6", "space_group": "P312", "property": "altermagnetism and spin splitting", "method": {"name": "r²SCAN", "program": "dft", "known_error": "Its classing of a given order agreed with a second analysis for all 137 antiferromagnets in our tests, so it is as sure as the calculated order and structure."}, "notes": ["These values belong to the calculated collinear order, which may well not be the real one, and another order would have others.", "The values leave out spin–orbit coupling.", "The remaining notes are on the crystal's structure and ground state.", "With spin–orbit coupling a gap in r²SCAN is usually too narrow, so it needn't be nearer the real one than the gap without.", "r²SCAN can choose the wrong magnetic order, or give one to a crystal that really has none."], "caution": "The crystal's structure or ground state is in some doubt; see the notes after the results.", "structure": {"cell": {"a": 5.059, "c": 5.377}, "sites": [["Sr", "1a", 0, 0, 0], ["Fe", "1d", "1/3", "2/3", 0.5], ["Pt", "1f", "2/3", "1/3", 0.5], ["O", "6l", 0.0181, 0.3837, 0.6938]], "relaxed_in": "r²SCAN", "starting_structure": "a calculated one from the Alexandria database"}, "values": {"is_altermagnet": false, "largest_spin_moment_within_a_sphere_μB": 2.14}, "ground_state": {"method": "r²SCAN", "program": "dft", "energy_above_hull_meV_per_atom": 51, "magnetic_order": "antiferromagnetic", "kind_of_order_is_decided_in_this_method": false}, "notes_on_the_results": {"notes": ["In the calculated order, spins are opposed in 2/3 of the Fe–Fe pairs at 5.06 Å and in all at 5.38 Å. The real crystal's pattern can be another.", "It isn't an altermagnet, since a translation takes one spin's atoms to the other's, which makes the two spins' bands the same at every k-point. None of the orders that were searched is one.", "The remaining notes are on the crystal's structure and ground state.", "The magnetic order is undecided, since the states that were compared may fill their orbitals differently.", "In its magnetic order, a distortion strains the crystal by up to 0.9% and shifts atoms by up to 0.01 Å, which is averaged out in the structure that is given.", "Without a U, the gap in r²SCAN of a compound with moments on an open d shell can be several times too narrow."]}}